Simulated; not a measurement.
{"formula": "GaS", "space_group": "P6_3/mmc", "property": "Seebeck coefficient against doping and temperature", "of": {"carriers": "electrons"}, "method": {"name": "Boltzmann equation at a constant relaxation time, on HSE06's bands with spin–orbit coupling, as our own script fitted them to its levels and r²SCAN's", "program": "The DFT code and BoltzTraP2 26.3.1", "known_error": "In our only tests with gaps over 1 eV in r²SCAN, on three oxides and TiCoSb, whose gaps reach 2.2 eV, it fell short of all 14 measured coefficients, typically by a third. Our checks add no k-points between the lines that a note describes, so a value can occasionally be off by several times what they show, above all where many bands cross near an edge, as in a supercell."}, "notes": ["Each mass is that of one parabolic band with as many electrons and the same conductivity or Seebeck coefficient.", "The values without an axis are for grains of all orientations side by side.", "While one sign of carrier conducts, the coefficient depends on how the relaxation time changes with energy, and not on its length. The second set of values has scattering in proportion to the density of states, which in doped crystals missed measurements by more, nearly always falling short, and sometimes had the wrong sign.", "The highest power factor is sought among the dopings of 10¹⁷ to 10²¹ per cm³ that give the coefficient the carriers' own sign, and leave the Fermi level within 0.5 eV of the gap.", "Doping only moves the Fermi level in the static crystal's bands, which is crude at 10²¹ per cm³. Phonon drag and polarons are left out, and whether the crystal can be so doped or so heated isn't calculated.", "The remaining notes are on the crystal's structure and ground state.", "The gap in r²SCAN+rVV10 is typically 20 to 30% too narrow, by our tests."], "values": {"net_doping_per_cm3": [1e+18, 1e+19, 1e+20, 1e+21], "seebeck_coefficient_microvolt_per_K": {"300 K": [-614, -417, -223, -57], "600 K": [-686, -488, -290, -104], "900 K": [-726, -528, -330, -140]}, "seebeck_coefficient_with_scattering_by_density_of_states_microvolt_per_K": {"300 K": [-579, -382, -197, -52], "600 K": [-664, -466, -271, -83], "900 K": [-701, -502, -304, -109]}, "seebeck_coefficient_by_axis_microvolt_per_K": {"a": {"300 K": [-619, -421, -228, -59], "600 K": [-689, -491, -294, -105], "900 K": [-729, -530, -333, -141]}, "c": {"300 K": [-593, -395, -203, -46], "600 K": [-667, -469, -272, -93], "900 K": [-712, -514, -317, -134]}}, "conductivity_over_relaxation_time_1e18_per_ohm_m_s": {"300 K": [0.052, 0.52, 5.0, 45], "600 K": [0.047, 0.47, 4.7, 43], "900 K": [0.044, 0.44, 4.3, 40]}, "conductivity_over_relaxation_time_by_axis_1e18_per_ohm_m_s": {"a": {"300 K": [0.064, 0.63, 6.3, 58], "600 K": [0.06, 0.6, 5.9, 56], "900 K": [0.056, 0.56, 5.6, 52]}, "c": {"300 K": [0.028, 0.28, 2.6, 18], "600 K": [0.022, 0.22, 2.1, 17], "900 K": [0.019, 0.19, 1.8, 16]}}, "fermi_level_above_the_conduction_band_bottom_eV": {"300 K": [-0.12, -0.06, 0.0, 0.14], "600 K": [-0.3, -0.18, -0.05, 0.13], "900 K": [-0.49, -0.31, -0.12, 0.1]}, "conductivity_mass_in_electron_masses": {"300 K": [0.54, 0.55, 0.56, 0.63], "600 K": [0.6, 0.6, 0.6, 0.66], "900 K": [0.64, 0.64, 0.65, 0.7]}, "seebeck_mass_in_electron_masses": {"300 K": [2.6, 2.6, 2.5, 1.9], "600 K": [2.2, 2.2, 2.2, 1.9], "900 K": [2.0, 2.0, 2.0, 1.8]}, "highest_power_factor_over_relaxation_time_1e10_W_per_m_K2_s": {"300 K": 28, "600 K": 55, "900 K": 81}, "doping_at_that_power_factor_per_cm3": {"300 K": 2e+20, "600 K": 4e+20, "900 K": 7e+20}, "seebeck_coefficient_at_that_power_factor_microvolt_per_K": {"300 K": -163, "600 K": -169, "900 K": -170}, "gap_of_these_bands_eV": 2.39}, "structure": {"cell": {"a": 3.581, "c": 15.507}, "sites": [["Ga", "4e", 0, 0, 0.1714], ["S", "4f", "1/3", "2/3", 0.1024]], "relaxed_in": "r²SCAN+rVV10", "starting_structure": "a calculated one from the Materials Project"}, "ground_state": {"method": "r²SCAN+rVV10", "program": "dft", "energy_above_hull_meV_per_atom": 0, "magnetic_order": "none"}, "notes_on_the_results": {"notes": ["The bands are r²SCAN's, corrected by a fit to HSE06's own levels at 40 k-points. Near the edges the fit misses a point that is left out of it by about 4 meV, on average.", "The bands have a gap of 2.39 eV, against a gap of 1.94 eV in r²SCAN with spin–orbit coupling.", "The sums count the calculated bands' states within 1.2 eV of the band edges, with BoltzTraP2's limit on the Fermi function's argument (fd._FD_XMAX) set to 60. For the second set, our script finds the mean squared velocity at each energy in bins of 0.005 meV, on up to eight randomly shifted k-meshes.", "BoltzTraP2 interpolated the bands from 319 k-points that symmetry leaves distinct, and misses further points near the edges by about 1 meV. The crystal's lattice planes lie up to 15.5 Å apart, so each k-point near a band edge was put on a line of 12 across the zone, at right angles to those planes. As a check, the sums were repeated with lines of half as many, and with a Fourier series that is smoother from one line to the next, each time with other random shifts. That changes the given tables of Seebeck coefficients and conductivities by 2% or less, with a coefficient's size taken as at least 86 μV/K and at most 500."]}, "run_times": {"this_property": ["r²SCAN single point, 2 runs (8 atoms): 2 s (98 k-points) and 3 s (363 k-points) on 4 vCPUs (AMD EPYC).", "r²SCAN single point with band energies, 4 runs (8 atoms, 98 k-points): from 2 s (bands at 17 k-points) to 4 s (bands at 53 k-points) on 4 vCPUs (AMD EPYC), summing to 10 s.", "r²SCAN+SOC single point with band energies, 5 runs (8 atoms, 98 k-points): from 32 s (bands at 32 k-points) to 79 s (bands at 100 k-points) on 16 vCPUs, summing to 4.7 min.", "r²SCAN+SOC single point with band energies, 2 runs (8 atoms, 98 k-points): 48 s (bands at 4 k-points) and 53 s (bands at 10 k-points) on 4 vCPUs (Intel Xeon).", "Gaussian-process model of a hybrid's correction to the bands, 3 runs: 1 to 2 s each on 4 vCPUs (AMD EPYC), summing to 4 s.", "HSE06+SOC single point with band energies, 2 runs (8 atoms, 50 k-points, light settings): 3.4 min (bands at 12 k-points) and 4.2 min (bands at 18 k-points) on 16 vCPUs (AMD EPYC).", "BoltzTraP2, band interpolation and Boltzmann transport, 3 runs (8 atoms, 6 bands): from 6 s (319 irreducible k-points) to 7 s (253 irreducible k-points) on 4 vCPUs (AMD EPYC), summing to 20 s.", "Together these used 3.4 vCPU-hours."]}}